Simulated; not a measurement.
{"formula": "Ag2Ta4O11", "space_group": "R-3c", "property": "point defect", "of": {"defect": "interstitial Ag"}, "method": {"name": "DD-RSH-CAM supercell at one k-point, with the atoms held where r²SCAN left them after a search in PBEsol, and corrected for its size", "program": "VASP 6.6.1, with our DFT code for the band gap and the permittivities, and pydefect 0.10.1 for the correction"}, "notes": ["Charges from +3 to −1 were calculated, in a supercell of 102 atoms whose images lie 10.8 Å apart. There, at one mean-value k-point, away from Γ, VASP relaxed twelve defect structures with PBEsol, and then, with r²SCAN, the best at each charge that the defect held. A relaxation stops, often at its first step in the second functional, once it is predicted to gain under 4 meV more in the first or 8 meV in the second, and that gain is counted. One that runs out of steps may have up to 50 meV left. The size correction (after Kumagai and Oba) uses a static permittivity of 59 to 107 by axis.", "Where Ag has a partly filled d or f shell, its levels are less sure, since its structures and spins come from semilocal functionals, and a hybrid too can misplace such a shell.", "No charge more positive than +3 was calculated, though it may reach one, so a level may be missing. Each charge's spin was chosen at a k-point that splits degenerate levels, and in PBEsol unless another came close there, so a higher one may be the true one. Only its likeliest places were calculated, so a lower one may have been missed. Only the nearest neighbours are listed, so longer bonds may be left out.", "The remaining notes are on the crystal's structure and ground state.", "r²SCAN puts Cu's and Ag's filled d levels too high, so such a compound's gap is typically 0.8 to 1.5 eV too narrow, and can close."], "caution": "Some of these results are doubtful; see the notes after them.", "values": {"host_band_gap_eV": 5.1, "stable_charges": [2, 1, -1], "further_charges_may_be_stable": true, "transition_levels": [{"charges": "+2/+1", "above_valence_band_eV": 0.98, "below_conduction_band_eV": 4.11}, {"charges": "+1/-1", "above_valence_band_eV": 4.68, "below_conduction_band_eV": 0.42}]}, "structure": {"cell": {"a": 6.213, "c": 36.957}, "sites": [["Ag", "12c", 0, 0, 0.1707], ["Ta", "6b", 0, 0, 0], ["Ta", "18e", 0.3635, 0, 0.25], ["O", "12c", 0, 0, 0.0932], ["O", "18e", 0.752, 0, 0.25], ["O", "36f", 0.0347, 0.2768, 0.531]], "relaxed_in": "r²SCAN", "starting_structure": "a calculated one from the Materials Project"}, "ground_state": {"method": "r²SCAN", "program": "our DFT code", "energy_above_hull_meV_per_atom": 0, "magnetic_order": "none"}, "notes_on_the_results": {"notes": ["VASP then ran DD-RSH-CAM on four of the defect's structures and on the perfect cell, with the atoms held. Those are the states that were stable in r²SCAN or might become so, with any other spin that lay lowest in PBEsol but that neither of the two could hold, and the hybrid hasn't tested any other charge. The valence-band top is the perfect cell's highest level, moved by r²SCAN's step from its k-point to the true top, and the gap of 5.1 eV is DD-RSH-CAM's by our DFT code. These values leave out spin–orbit coupling, which narrows the ground state's gap by 0.04 eV. DD-RSH-CAM's share of exact exchange falls from 100% at short range to 18% at long range, which is the inverse of the crystal's electronic permittivity, and is half way between at 0.3 Å. Where a band edge is made of d levels whose shell isn't full, DD-RSH-CAM's gap can be far too wide: by 1 to 3 eV in the monoxides from MnO to NiO (Liu et al., 2020, J. Phys.: Condens. Matter 32, 015502). In our tests it is 0.7 eV too wide in TiO₂, whose shell is empty, and in LiCoO₂, whose cobalt has no moment, it is 6.5 eV where HSE06 gives 4.2.", "A charge of +3 isn't counted, since its last carriers may belong to the host, and stay near the defect only in so small a cell. But it may be a real state of the defect.", "As the Fermi level rises through the gap, the defect's charge seems to go from +3 to +2, then +1, then −1. (+3/+2) isn't settled, and came out 0.59 eV above the valence-band top and 4.51 eV below the conduction-band bottom. (+2/+1) lies 0.98 eV above the valence-band top and 4.11 eV below the conduction-band bottom. (+1/−1) lies 4.68 eV above the valence-band top and 0.42 eV below the conduction-band bottom. It takes more than one electron at once (negative U), and there the charge 0 lies 0.42 eV higher by a hydrogen-like estimate.", "Counting from the valence-band top, the study from r²SCAN's energies, in HSE06's gap of 4.1 eV, has (+2/+1) at 0.97 eV; (+1/−1) at 3.76 eV. That puts (+2/+1) 3.16 eV and (+1/−1) 0.37 eV below HSE06's conduction-band bottom.", "At a charge of +1, it has 2 O at 2.08 Å, and one Ag atom has moved 1.4 Å away from it. At a charge of +2, with one unpaired electron and 63% of the atoms' spin on two Ag and two O, it has 2 O at 2.04 Å, and one Ag atom has moved 1.4 Å away from it. At a charge of −1, it has 5 O at 2.30 to 2.71 Å and 2 Ag at 2.54 to 2.63 Å, and 2 Ag atoms have moved 0.7 to 0.9 Å away from it. At a charge of +3, it has 2 O at 2.03 Å, and 2 Ag atoms have moved 1.2 to 1.5 Å away from it.", "At a charge of +3, DD-RSH-CAM leaves a force of 1.0 eV/Å, net of any in the perfect cell, on an atom, so that state might gain up to some tenths of an eV by relaxing."], "on_the_method": {"known_error": "This sort of defect wasn't checked systematically, but donors' levels deeper than 0.1 eV were 0.4 eV from measured ones on average, and anion vacancies' 0.2 eV."}}, "run_times": {"this_property": ["Our DFT code, r²SCAN DFPT permittivity and Born charges with their ground state (34 atoms, 49 k-points, further k-points of its own for the field's response): 48 s on 16 vCPUs (AMD EPYC).", "Our DFT code, RPA@r²SCAN dielectric matrix at one q-point with its ground state (34 atoms, 4 k-points, 1,718 empty bands, 150 eV screening cutoff): 69 s on 16 vCPUs (AMD EPYC).", "Our DFT code, DD-RSH-CAM single point (34 atoms, 32 k-points): 2.1 min on 16 vCPUs (Intel Xeon).", "Our DFT code, DD-RSH-CAM's screened stand-in single point with band energies (34 atoms, 32 k-points, bands at 2 k-points): 3.4 min on 16 vCPUs (AMD EPYC).", "Our DFT code, r²SCAN single point (34 atoms, 32 k-points): 22 s on 4 vCPUs (Intel Xeon Platinum 8259CL).", "Our DFT code, HSE06 single point with band energies (34 atoms, 32 k-points, bands at 2 k-points): 96 s on 16 vCPUs (AMD EPYC).", "Our DFT code, r²SCAN single point with band energies (34 atoms, 50 k-points, bands at 4 k-points): 31 s on 4 vCPUs (Intel Xeon Platinum 8124M).", "Our DFT code, r²SCAN DFPT Γ-point phonons, permittivity and Born charges with their ground state (34 atoms, 49 k-points, further k-points of its own for the field's response): 2.8 min on 16 vCPUs (AMD EPYC).", "pydefect, finite-size charge corrections, 24 runs: 2 to 3 s each on 4 vCPUs, summing to 52 s.", "Its runs, timed or not, include those on the perfect crystal, and the semilocal search for the defect's structures."]}}